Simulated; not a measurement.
{"formula": "Zr2Ir2Au", "space_group": "P4/mbm", "property": "electric field gradients and quadrupole couplings", "method": {"name": "r²SCAN", "program": "dft", "known_error": "These runs use's own PAW data, which differ from the ground state's."}, "notes": ["The gradients are for atoms at rest. Vzz is the tensor's principal value of largest size. A coupling is the size of eQVzz/h, for the isotope's tabulated quadrupole moment Q (Stone, IAEA, INDC(NDS)-0833, 2021).", "Spin–orbit coupling is left out, which can move the gradients at and beside Ir and Au. In our tests it moved some heavy elements' by next to nothing, and Bi's in Bi₂Se₃ by over half."], "caution": "Some of these results are doubtful; see the notes after them.", "structure": {"cell": {"a": 7.598, "c": 3.174}, "sites": [["Zr", "4g", 0.1632, 0.6632, 0], ["Ir", "4h", 0.3645, 0.8645, 0.5], ["Au", "2b", 0, 0, 0.5]], "relaxed_in": "r²SCAN", "starting_structure": "a calculated one from the Alexandria database"}, "values": {"sites": {"Zr": {"Vzz_1e21_V_per_m2": 7.81, "asymmetry": 0.46, "isotope": "91Zr", "quadrupole_coupling_size_MHz": 33.2, "highest_NQR_line_MHz": 9.59}, "Ir": {"Vzz_1e21_V_per_m2": 13.4, "asymmetry": 0.24, "isotope": "191Ir", "quadrupole_coupling_size_MHz": 264, "highest_NQR_line_MHz": 133}, "Au": {"Vzz_1e21_V_per_m2": 28.1, "asymmetry": 0.0, "Vzz_axis": "along c (towards a neighbouring Au)", "isotope": "197Au", "quadrupole_coupling_size_MHz": 371, "highest_NQR_line_MHz": 186}}}, "ground_state": {"method": "r²SCAN", "program": "dft", "energy_above_hull_meV_per_atom": 62, "magnetic_order": "none"}, "notes_on_the_results": {"notes": ["By Löwdin's projections in the DFT code, Au's d orbitals hold 9.65 electrons, and dxy + dx²−y² − (dxz + dyz)/2 − dz² is −0.07, with z along the axis of Vzz. These counts move charge from anions to cations, so they compare only between sites with like neighbours, and to about 0.03 electron. A positive imbalance makes Vzz more positive, but uneven p orbitals, which aren't counted, often outweigh it.", "The gradient at Au is less sure than the known error says. Those of linear gold(I) were 11 to 38% too small, and those of square-planar gold(III) up to 1.9 mm/s off, most of all where the measured one is near zero.", "The gradient at Ir is less sure than the known error says.", "At Zr and Ir, a coarser mesh of k-points may change the gradient by up to a quarter, or by 0.04 × 10²¹ V/m² where it is small."]}, "run_times": {"this_property": ["r²SCAN single point with electric field gradients (10 atoms, 2,160 k-points): 1.9 min on 4 vCPUs (Intel Xeon).", "r²SCAN single point with electric field gradients on a coarser k-mesh as a check (10 atoms, 1,000 k-points): 87 s on 4 vCPUs (Intel Xeon).", "r²SCAN single point (10 atoms, 500 k-points): 25 s on 4 vCPUs (AMD EPYC).", "Together these used 15 vCPU-minutes."]}}